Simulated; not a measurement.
{"material": "amorphous SiO₂/largely crystalline HfO₂ with an oxide layer of 75% Ta and 25% V", "family": "dipole layers between amorphous silica and largely crystalline hafnia", "design": {"dopant": "Ta", "codopant": "V", "share": 25}, "added_cations_1e14_per_cm2": {"Ta": 5.44, "V": 1.81}, "method": "Learned potentials made this structure. NEP89 quenched the two films, and PET-MAD relaxed them, and then, with every mass set to 25 u, melted the middle of the stack at 5000 K, held it at 3200 K for 4.5 ps, cooled it to 1400 K in 9 ps and then to 100 K, and relaxed it. r²SCAN at 500 eV (PAW, Γ point, dipole correction) then relaxed it for up to 12 steps, towards 0.12 eV/Å. Atoms tagged 0 stayed where the potentials put them, and those tagged 2 moved as one body. The undoped stacks' and crystalline oxides' values were calculated beforehand in the DFT code, with the same PAW files. A threshold shift is the vacuum step of a blank, which is the same stack with a layer of HfO₂, less this stack's.", "check_against_measurements": "This method missed its check: for six elements, differences between mean shifts were 0.32 V off, where 0.25 was allowed and predicting no change gives 0.44. That supports a large change's direction, and not its size. The other quantities are unchecked. No measured shift was compared for V.", "limits": "There is no silicon channel, gate metal or fixed charge, and the layer was put at the interface by hand. The potentials have no explicit long-range electrostatics. PET-MAD's energies favour large dipoles more than r²SCAN's do, so it probably exaggerates differences between layers. The slab's free faces can set its gap. The melt's height is fixed by an assumed volume for each oxide, which the added thickness mostly repeats.", "note": "This is one small glass. Its step scatters from glass to glass by 0.6 to 1.2 V, depending on the layer, so only the mean of many is a prediction. A state's shares are as the DFT code divides it among the atoms, and another division would give other shares.", "zero_of_the_shifts": "The blank only adds HfO₂ to HfO₂, which should shift nothing, yet its vacuum step lies 0.26 ± 0.05 V from that of the stack with no layer, for an unknown cause. So the zero of these shifts is unsure by about that much, and those from the blank were mostly more negative than the measured ones. This layer's mean shift is negative from the blank and positive from the stack with no layer, so the calculation doesn't show which way it moves a threshold.", "threshold_shift_of_all_cells_V": {"mean": -0.199, "standard_error": 0.051, "cells": 126, "mean_from_the_stack_with_no_layer": 0.058}, "r2SCAN": {"vacuum_step_hafnia_less_silica_eV": -1.536, "slab_gap_eV": 3.429, "highest_filled_state_shares": {"O": 0.95, "Si": 0.01, "Hf": 0.02, "Ta": 0.02, "V": 0.0}, "lowest_empty_state_shares": {"O": 0.28, "Si": 0.01, "Hf": 0.01, "Ta": 0.12, "V": 0.58}, "threshold_shift_V": -0.305, "largest_force_left_eV_per_angstrom": 0.131, "dopants": {"Ta": {"effective_coordination_number": 5.02, "oxygen_bond_angstrom": 1.93, "share_of_its_oxygens_on_Si": 0.26, "share_of_its_oxygens_on_Hf": 0.59}, "V": {"effective_coordination_number": 3.67, "oxygen_bond_angstrom": 1.688, "share_of_its_oxygens_on_Si": 0.25, "share_of_its_oxygens_on_Hf": 0.12}}, "Si_O_Si_bridges": 43, "oxygens_on_one_Si": 10, "O_O_bonds": 0}, "structure_from_the_learned_potentials": {"cell_angstrom": [10.5, 10.5, 30.0], "elements": "O Si O Si O O Si Si O Si O Si O O O O Si O O O O Si Si O O O Si O O O O O Si O O O O Si O O O O Si O O Si Si Si O O O Si O O Si O O O O O O Si Si O O O O O Si Si Si Si O Hf O O Hf O O O Hf Hf O O O Hf O Hf O Hf O O Hf O O O O Hf O O O O O Hf Hf O O Hf Hf O O Hf Hf O Hf O O Hf O O O O O O O O Hf O Hf O Hf O O O O O O Hf O O O Hf Hf Hf O Ta O O O O O O O O Ta Ta O V V O O O Ta O O O Ta O O O Ta O", "tags": "0011100001111100010101111001100101010111011010111111001101100000000000111122222221121211112122221211111121212222222221211112222111221212111121111111111111111111111111111111", "positions_angstrom": [[10.264, 2.8, 5.452], [2.263, 7.018, 6.996], [5.073, 5.432, 12.512], [7.106, 0.48, 12.136], [4.251, 8.996, 9.955], [3.798, 2.827, 8.241], [10.419, 5.594, 7.492], [8.931, 3.667, 5.961], [3.517, 6.931, 5.993], [1.258, 8.955, 16.029], [5.928, 1.753, 15.626], [3.726, 2.591, 9.842], [8.474, 4.304, 11.919], [4.462, 1.177, 10.116], [2.628, 7.058, 8.577], [5.298, 7.05, 7.817], [6.586, 6.3, 8.409], [7.773, 9.68, 12.86], [7.691, 7.498, 8.474], [9.033, 6.474, 10.592], [1.378, 5.684, 6.813], [1.263, 1.687, 11.554], [5.073, 1.654, 14.239], [8.977, 2.573, 9.883], [0.603, 0.353, 10.911], [4.754, 1.205, 6.3], [3.985, 2.627, 6.637], [6.538, 10.364, 10.748], [1.975, 1.291, 12.93], [5.816, 10.239, 8.27], [1.142, 0.468, 6.082], [0.214, 7.966, 15.244], [9.658, 3.0, 8.522], [3.904, 0.569, 14.455], [2.437, 2.69, 6.088], [0.619, 4.364, 14.674], [10.167, 6.987, 8.268], [8.755, 5.904, 12.079], [4.392, 3.905, 10.523], [5.918, 1.138, 12.992], [7.506, 3.908, 5.174], [1.75, 8.478, 10.555], [5.236, 10.288, 9.799], [3.308, 9.922, 7.392], [0.101, 2.754, 11.908], [5.055, 7.336, 6.23], [0.64, 9.537, 9.99], [9.094, 7.5, 9.354], [6.125, 5.794, 9.917], [8.211, 1.631, 12.068], [9.629, 8.916, 9.923], [4.841, 5.426, 10.881], [1.452, 8.335, 6.488], [1.031, 9.946, 8.489], [3.114, 7.815, 9.943], [2.252, 2.409, 10.487], [5.306, 8.948, 6.006], [3.685, 6.55, 10.764], [7.454, 6.716, 12.631], [5.923, 6.235, 5.364], [10.247, 4.506, 8.674], [1.723, 9.815, 7.067], [6.281, 4.722, 5.936], [6.855, 5.044, 7.425], [4.933, 3.802, 6.008], [8.547, 2.899, 7.344], [9.44, 5.187, 6.271], [0.447, 2.175, 7.937], [0.943, 2.064, 6.367], [4.836, 10.209, 6.965], [2.32, 0.904, 14.455], [9.056, 2.857, 11.482], [3.995, 5.242, 21.122], [3.1, 6.458, 17.138], [0.564, 6.367, 24.762], [0.558, 8.809, 24.824], [9.313, 2.421, 24.401], [2.309, 6.416, 22.803], [4.059, 6.366, 24.76], [2.31, 1.169, 22.819], [2.309, 7.662, 24.392], [3.974, 3.964, 19.326], [7.611, 0.466, 17.67], [9.31, 9.141, 23.01], [9.464, 8.168, 19.161], [5.812, 2.421, 24.401], [4.134, 7.795, 20.831], [5.734, 1.294, 20.7], [9.333, 2.85, 19.267], [2.28, 6.674, 20.706], [5.807, 6.42, 22.803], [7.152, 8.192, 17.674], [0.562, 5.004, 23.285], [2.31, 3.887, 23.004], [7.561, 8.809, 24.826], [0.561, 3.566, 24.82], [3.486, 4.307, 17.195], [9.31, 7.665, 24.394], [7.347, 2.55, 20.693], [4.035, 10.487, 21.168], [4.59, 7.621, 18.2], [4.976, 9.953, 16.822], [2.186, 8.038, 19.093], [9.277, 6.745, 20.652], [4.06, 10.255, 23.302], [9.305, 5.364, 19.211], [9.313, 6.417, 22.807], [0.516, 3.951, 19.443], [7.562, 10.257, 23.304], [5.812, 3.891, 23.006], [7.562, 1.124, 24.778], [2.311, 2.419, 24.402], [0.56, 10.256, 23.302], [9.314, 3.887, 23.002], [7.564, 5.003, 23.283], [0.564, 1.122, 24.778], [4.059, 8.807, 24.822], [9.307, 1.454, 20.726], [4.062, 1.121, 24.777], [0.549, 2.546, 21.019], [5.301, 2.259, 18.69], [7.574, 5.328, 21.164], [0.624, 10.496, 21.139], [5.812, 9.145, 23.014], [7.564, 3.566, 24.816], [5.811, 1.173, 22.819], [5.81, 7.663, 24.392], [7.325, 7.786, 20.452], [7.828, 9.434, 19.201], [8.643, 2.973, 15.126], [4.06, 5.003, 23.285], [2.309, 9.142, 23.011], [7.612, 0.023, 21.079], [9.311, 1.168, 22.821], [7.366, 3.575, 17.45], [7.559, 6.368, 24.756], [9.552, 0.102, 19.268], [2.308, 1.448, 20.74], [0.61, 5.324, 21.089], [0.567, 7.876, 20.922], [4.06, 3.564, 24.818], [7.694, 4.086, 19.382], [3.897, 9.225, 19.439], [5.776, 6.492, 20.711], [0.643, 9.402, 17.462], [0.596, 9.293, 19.415], [2.278, 2.867, 19.284], [4.144, 2.549, 20.909], [5.727, 10.253, 19.242], [3.021, 5.237, 14.884], [5.342, 8.426, 12.717], [2.32, 0.034, 19.248], [6.728, 8.281, 14.989], [0.621, 3.598, 17.439], [5.699, 8.174, 16.603], [10.412, 6.094, 15.044], [4.498, 3.154, 13.998], [7.885, 4.12, 15.895], [6.82, 8.247, 13.25], [6.507, 4.633, 14.946], [2.162, 2.16, 15.456], [4.902, 6.521, 15.893], [5.944, 1.031, 17.365], [2.456, 5.49, 19.077], [5.803, 5.068, 19.253], [8.855, 5.654, 15.944], [1.815, 3.886, 16.092], [9.905, 6.214, 13.171], [2.681, 8.207, 16.233], [1.225, 5.946, 16.552], [4.768, 5.008, 14.311], [1.438, 10.201, 15.007]]}, "structure_after_r2SCAN": {"cell_angstrom": [10.5, 10.5, 30.0], "elements": "O Si O Si O O Si Si O Si O Si O O O O Si O O O O Si Si O O O Si O O O O O Si O O O O Si O O O O Si O O Si Si Si O O O Si O O Si O O O O O O Si Si O O O O O Si Si Si Si O Hf O O Hf O O O Hf Hf O O O Hf O Hf O Hf O O Hf O O O O Hf O O O O O Hf Hf O O Hf Hf O O Hf Hf O Hf O O Hf O O O O O O O O Hf O Hf O Hf O O O O O O Hf O O O Hf Hf Hf O Ta O O O O O O O O Ta Ta O V V O O O Ta O O O Ta O O O Ta O", "tags": "0011100001111100010101111001100101010111011010111111001101100000000000111122222221121211112122221211111121212222222221211112222111221212111121111111111111111111111111111111", "positions_angstrom": [[10.264, 2.8, 5.452], [2.263, 7.018, 6.996], [5.171, 5.277, 12.484], [7.31, 0.24, 12.049], [4.26, 8.99, 9.956], [3.798, 2.827, 8.241], [10.419, 5.594, 7.492], [8.931, 3.667, 5.961], [3.517, 6.931, 5.993], [1.507, 8.368, 15.835], [5.868, 1.222, 15.566], [3.787, 2.54, 9.838], [8.467, 4.12, 11.857], [4.61, 1.18, 10.14], [2.628, 7.058, 8.577], [5.298, 7.05, 7.817], [6.586, 6.3, 8.409], [7.981, 9.413, 12.732], [7.691, 7.498, 8.474], [9.009, 6.394, 10.592], [1.378, 5.684, 6.813], [1.309, 1.576, 11.556], [5.14, 1.234, 14.107], [9.004, 2.483, 9.855], [0.584, 0.3, 10.888], [4.754, 1.205, 6.3], [3.985, 2.627, 6.637], [6.66, 10.22, 10.666], [1.938, 1.06, 12.938], [5.816, 10.239, 8.27], [1.142, 0.468, 6.082], [0.472, 7.373, 15.061], [9.658, 3.0, 8.522], [4.013, 0.084, 14.104], [2.437, 2.69, 6.088], [0.919, 3.784, 14.504], [10.167, 6.987, 8.268], [8.904, 5.681, 12.043], [4.401, 3.886, 10.493], [6.15, 0.853, 12.957], [7.506, 3.908, 5.174], [1.768, 8.446, 10.555], [5.295, 10.247, 9.804], [3.308, 9.922, 7.392], [0.184, 2.694, 11.866], [5.055, 7.336, 6.23], [0.646, 9.485, 9.978], [9.087, 7.453, 9.369], [6.145, 5.779, 9.913], [8.401, 1.399, 12.016], [9.64, 8.852, 9.951], [4.867, 5.389, 10.864], [1.452, 8.335, 6.488], [1.031, 9.946, 8.489], [3.14, 7.793, 9.947], [2.347, 2.271, 10.524], [5.306, 8.948, 6.006], [3.717, 6.524, 10.774], [7.756, 6.474, 12.882], [5.923, 6.235, 5.364], [10.247, 4.506, 8.674], [1.723, 9.815, 7.067], [6.281, 4.722, 5.936], [6.855, 5.044, 7.425], [4.933, 3.802, 6.008], [8.547, 2.899, 7.344], [9.44, 5.187, 6.271], [0.447, 2.175, 7.937], [0.943, 2.064, 6.367], [4.836, 10.209, 6.965], [2.441, 0.399, 14.31], [9.132, 2.7, 11.452], [4.184, 4.634, 20.945], [3.261, 5.837, 16.972], [0.762, 5.741, 24.575], [0.757, 8.182, 24.636], [9.511, 1.794, 24.213], [2.507, 5.79, 22.616], [4.257, 5.74, 24.573], [2.508, 0.542, 22.632], [2.508, 7.036, 24.205], [4.178, 3.356, 19.192], [7.727, -0.13, 17.444], [9.508, 8.515, 22.823], [9.648, 7.556, 18.954], [6.01, 1.794, 24.214], [4.337, 7.194, 20.622], [5.941, 0.689, 20.555], [9.53, 2.242, 19.092], [2.486, 6.079, 20.524], [6.005, 5.794, 22.615], [7.312, 7.635, 17.412], [0.761, 4.377, 23.098], [2.508, 3.26, 22.816], [7.759, 8.183, 24.638], [0.759, 2.939, 24.632], [3.709, 3.702, 17.059], [9.508, 7.038, 24.206], [7.55, 1.932, 20.513], [4.215, 9.874, 20.975], [4.771, 6.959, 18.058], [4.902, 9.369, 16.936], [2.386, 7.436, 18.907], [9.462, 6.132, 20.454], [4.259, 9.629, 23.114], [9.503, 4.758, 19.026], [9.511, 5.79, 22.619], [0.717, 3.332, 19.284], [7.76, 9.63, 23.116], [6.01, 3.265, 22.819], [7.76, 0.497, 24.591], [2.509, 1.792, 24.214], [0.759, 9.629, 23.115], [9.512, 3.26, 22.814], [7.762, 4.377, 23.095], [0.762, 0.495, 24.591], [4.257, 8.181, 24.634], [9.496, 0.828, 20.532], [4.26, 0.495, 24.59], [0.745, 1.916, 20.838], [5.516, 1.679, 18.566], [7.78, 4.719, 20.975], [0.811, 9.864, 20.937], [6.01, 8.519, 22.826], [7.762, 2.939, 24.629], [6.009, 0.546, 22.632], [6.008, 7.037, 24.205], [7.512, 7.167, 20.216], [8.019, 8.835, 18.978], [8.856, 2.365, 14.945], [4.258, 4.376, 23.097], [2.508, 8.515, 22.823], [7.836, -0.602, 20.899], [9.51, 0.541, 22.633], [7.595, 3.09, 17.24], [7.757, 5.742, 24.569], [9.733, -0.5, 19.046], [2.508, 0.824, 20.556], [0.811, 4.707, 20.909], [0.757, 7.259, 20.714], [4.258, 2.938, 24.63], [7.901, 3.481, 19.199], [4.095, 8.645, 19.211], [5.962, 5.891, 20.521], [0.877, 8.8, 17.264], [0.787, 8.672, 19.213], [2.484, 2.254, 19.117], [4.338, 1.939, 20.762], [5.964, 9.653, 19.138], [3.226, 4.802, 14.899], [5.669, 8.114, 12.28], [2.512, -0.568, 19.057], [6.476, 8.293, 14.81], [0.812, 3.006, 17.271], [5.778, 7.646, 16.464], [10.674, 5.513, 14.84], [4.527, 2.723, 13.86], [8.082, 3.545, 15.654], [6.98, 8.033, 13.151], [6.684, 3.957, 14.675], [2.393, 1.505, 15.487], [5.239, 5.952, 15.713], [6.031, 0.41, 17.251], [2.644, 4.882, 18.908], [5.998, 4.444, 19.093], [9.055, 5.069, 15.63], [2.043, 3.282, 15.97], [10.23, 5.74, 12.959], [2.938, 7.612, 16.048], [1.378, 5.364, 16.453], [4.958, 4.564, 14.202], [1.651, 9.608, 14.794]]}, "run_times": ["melt and quench of 2 cells with the learned potential PET-MAD, 64 runs (172 atoms): 2,149 to 5,078 s each on 4 vCPUs (AMD EPYC, Intel Xeon).", "r²SCAN relaxation, 128 runs (172 atoms): 144 to 738 s each on 16 vCPUs (AMD EPYC, Intel Xeon).", "HSE06 single point, 4 runs (172 atoms): 580 to 1,245 s each on 16 vCPUs (AMD EPYC, Intel Xeon)."]}